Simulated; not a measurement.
{"property": "capture of carriers at a defect's level", "host": "wurtzite ZnO", "formula": "ZnO", "space_group": "P6_3mc", "defect": "a vacancy of Zn next to a vacancy of Zn", "symbol": "v_Zn–v_Zn", "level": "(-1/-2)", "series": ["Capture at the levels of v_Zn–v_Zn in wurtzite ZnO", "Capture at the (-1/-2) level of v_Zn in wurtzite ZnO, alone and with a neighbouring defect"], "method": "Every value is calculated by DFT, and not measured, in our plane-wave PAW DFT code. Each is under its method's name: the screened hybrid HSE06; DD-r²SCAN, which is r²SCAN with a share of 1/ε∞ = 0.229 of unscreened exact exchange; the middle-range hybrid HISS; or plain r²SCAN, whose gap is too narrow. The cell has 140 sites, on r²SCAN's lattice, with one mean-value k-point and smooth cutoffs centred on 510 eV (HSE06 and HISS) and 540 eV (DD-r²SCAN and r²SCAN). Each charge's start came from a search of many sites, shapes and spins in r²SCAN and HSE06, on an earlier build. HSE06 relaxed those starts. To find two states that a downhill path joins, one charge's structure is then given the other charge and relaxed. Each method relaxed both states at those spins, and followed each along the line through the minima, with closed shells kept unpolarised. Lower electronic states were searched for at both minima's structures, and not at the other points. The points take a looser SCF tolerance than the default, which moved a test's energy by under 0.2 meV. Where the carrier leaves its orbital on the defect, the difference of the two curves is extended as a straight line. Levels have Kumagai and Oba's correction (Phys. Rev. B 89, 195205), and count from that method's own band edges. The ions beyond the cell are added, as a second vibration that a point charge displaces, to the relaxation energies, Huang–Rhys factors, light, barriers and cross-sections. Cross-sections follow Alkauskas, Yan and Van de Walle (Phys. Rev. B 90, 075202), on each method's anharmonic curves. All take HSE06's electron–phonon coupling with the bands within 26 meV of the edge, uncorrected for the cell's charge, and a point charge's Sommerfeld factor at HSE06's harmonic mean mass. That analysis is by our own code. There is no spin–orbit coupling, dispersion term, vibrational entropy or narrowing of the gap by vibrations.", "lab_check": {"result": "This kind missed most of the marks that were set before it was compared with measurements. Only its levels passed. The figures are HSE06's, mostly for Si, Ge and GaN, and no gate oxide or silicon nitride was checked.", "levels": "Passed in HSE06 and DD-r²SCAN, and missed in the other two. 55 of 57 were found, and missed by 0.13 eV on average (10% of the gap), and by up to 0.67. DD-r²SCAN's missed by 0.13, HISS's by 0.18 and r²SCAN's by 0.28. Differences within a host missed by 0.14 eV, which is 90% of their mean size, though those over 0.2 eV had the right sign in 93% of pairs. The only three in oxides (Ga₂O₃ and ZnO) were all about 0.4 eV too shallow (34 to 71% of their depth). HSE06's gaps of GaN and AlN are 8% too narrow, and the other hybrids' 5 to 16% too wide. Oxides' gaps may be further off.", "relaxation_energies": "Missed. 20 were too large by 0.17 eV on average (53% of the measured mean), as an offset and not a factor, and the other hybrids' were larger still. In GaN about 0.07 eV of that comes from how the measured ones are defined. Changes within a host were good to 28%, and those over 0.1 eV had the right sign in 96% of pairs. Ten phonon energies were 37% too low, largely as they leave out the ions beyond the cell.", "light": "Missed. All 16 energies were too low, by 0.45 eV on average (17%; DD-r²SCAN's missed by 12% and HISS's by 11%) and by up to 1.3 in ZnO, though changes over 0.2 eV within a host all had the right sign. Ten widths in GaN were within 11% on average, but their order was unreliable.", "cross_sections": "Missed badly. 30 of 44 got a value. The 16 that release under three times their relaxation energy were off by a median factor of 10, and by up to 10⁵. The other 14 were off by a median factor of about 6,000, and by up to 10¹⁰ or more, nearly all too low, as were all 7 at attractive centres.", "barriers": "Missed. The cross-sections' own had a value for only 11, which missed by 0.02 eV on average, or as much as their size. Of the 16 classical barriers on the curves, 8 were under 0.1 eV, and the rest were 0.12 to 2.3 eV. So a high barrier or a small cross-section here doesn't show that the real capture is slow."}, "known_error": "A random sample, of 69 levels of 25 defects, was repeated in HSE06 in a cell about twice as large, at one k-point. In gaps over 2 eV the levels moved by 0.3% of the gap on average, the relaxation energies by 1.5% of their mean and the barriers by 5% of theirs. In narrower gaps those were 1.3%, 7% and 27%, the last mostly in a few cases. Cross-sections typically moved under twofold, but at worst by over 10⁵ (in Ge). By the later, fuller set of those repeats, about one in nine distances between the minima, and one in seven Huang–Rhys factors, moved by 10% or more. Searching 26 crossings in all coordinates changed their barriers by about 20% of their mean, and lowered 5 by over 0.1 eV. In a small cell, VASP's HSE06 repeated 172 sums of the two relaxation energies to 0.3% of their mean in the wider gaps, and to 0.5% in the narrower. In one more it ended in another electronic state, and was 55% higher. A barrier that rests on an extended curve is rough. Searching 61 defects again, with three times the random moves, found a lower state at 7 of their 183 stable charges (4%).", "definitions": "Q is the mass-weighted distance along the straight line from the higher charge's minimum (x = 0) to the lower's (x = 1). A charge's relaxation energy is its energy at the other's structure above its own minimum. Its phonon energy is from the cell's curvature along Q about that minimum, and its Huang–Rhys factor counts the phonons in its relaxation. A barrier on the curves is the least classical energy at which the two states meet, with the carrier at its band's edge. Tunnelling or a crossing off the line can make a real activation energy far lower, and a repulsive centre's field adds to it. Marcus's is (released − λ)²/4λ, for the mean relaxation energy λ, where the two are within twofold. A capture is inverted if it releases more than the final charge's relaxation energy. Light's energies are vertical ones, between the level and that band's edge. They're given where they lie in the gap and both charges keep the carrier on the defect, and don't show that it glows. A width is at half height, for a Gaussian. It takes one vibration along the line for all those in the cell, and so is narrower than they would give wherever soft and stiff ones both take part. A cross-section is for direct capture by many phonons alone, into one final structure, and is the coefficient over √(3kT/m), with the density-of-states mass. It leaves out capture through excited or hydrogen-like states, other vibrations, Auger capture and light, so a real one can be far larger. The carrier is taken to be in its band, though many oxides trap holes by themselves. A host's atom between the sites, with an empty site beside it, has sometimes just swung aside by about 1 Å, with its bonds whole. A small v is a vacancy.", "notes_with_values_in_HSE06_unless_they_name_another_method": ["Some of these results are doubtful; see the notes after them."], "band_gap_eV": {"HSE06": 2.54, "DD-r²SCAN": 3.35, "HISS": 3.46, "r²SCAN": 1.26}, "level_above_valence_band_eV": {"HSE06": 1.74, "DD-r²SCAN": 2.16, "HISS": 2.19, "r²SCAN": 0.76}, "distance_between_the_minima_u½Å": {"HSE06": 3.73, "DD-r²SCAN": 3.69, "HISS": 3.6, "r²SCAN": 3.54}, "longest_move_of_an_atom_Å": {"HSE06": 0.23, "DD-r²SCAN": 0.23, "HISS": 0.22, "r²SCAN": 0.21}, "part_of_each_relaxation_energy_from_ions_beyond_the_cell_eV": 0.21, "states": [{"charge": -1, "net_spin_μB": 1, "structure_in_HSE06": "One O lies between the sites, with 1 O at 1.30 Å and 2 Zn at 2.19 to 2.22 Å. One O lies between the sites, with 1 O at 1.30 Å and 2 Zn at 2.19 to 2.20 Å. A 4-fold site of Zn is empty, 2.99 Å from the O and 4.18 Å from the O. A 4-fold site of Zn is empty, 1.59 Å from the O and 1.63 Å from the O. A 4-fold site of O is empty, 1.05 Å from the O and 2.32 Å from the O. A 4-fold site of O is empty, 2.27 Å from the O and 1.01 Å from the O. Those two atoms are 1.30 Å apart.", "relaxation_is_a_rough_one_from_an_extended_curve_in": "r²SCAN", "relaxation_energy_eV": {"HSE06": 1.1, "DD-r²SCAN": 1.24, "HISS": 1.52, "r²SCAN": 0.61}, "phonon_energy_meV": {"HSE06": 28, "DD-r²SCAN": 29, "HISS": 31, "r²SCAN": 22}, "Huang_Rhys_factor": {"HSE06": 35.0, "DD-r²SCAN": 38.0, "HISS": 46.0, "r²SCAN": 21.0}}, {"charge": -2, "net_spin_μB": 0, "structure_in_HSE06": "A 4-fold site of Zn is empty. A 4-fold site of Zn is empty. The two empty sites are 3.24 Å apart. Of the host's other atoms, these have drawn together: O–O from 3.24 to 1.47 Å. Of the host's other atoms, these have drawn apart: Zn–O from 1.97 to 3.13 Å.", "relaxation_energy_eV": {"HSE06": 1.55, "DD-r²SCAN": 1.61, "HISS": 1.68, "r²SCAN": 1.27}, "phonon_energy_meV": {"HSE06": 29, "DD-r²SCAN": 30, "HISS": 32, "r²SCAN": 26}, "Huang_Rhys_factor": {"HSE06": 49.0, "DD-r²SCAN": 50.0, "HISS": 50.0, "r²SCAN": 43.0}}], "electron_capture": {"reaction": "v_Zn–v_Zn(-1) + e⁻ → v_Zn–v_Zn(-2)", "centre": "repulsive", "energy_released_eV": {"HSE06": 0.81, "DD-r²SCAN": 1.19, "HISS": 1.28, "r²SCAN": 0.5}, "barrier_on_the_curves_eV": {"HSE06": 0.09, "DD-r²SCAN": 0.03, "HISS": 0.02, "r²SCAN": 0.06}, "Marcus's_barrier_eV": {"HSE06": 0.05, "DD-r²SCAN": 0.01, "HISS": 0.02}, "absorbed_light_that_frees_the_carrier_eV": {"HSE06": 1.91, "DD-r²SCAN": 2.43, "HISS": 2.79}, "doubts_on_the_cross_section": "In DD-r²SCAN and HISS the curves cross close to the minimum at which the coupling was taken, where a coupling that is linear in the move vanishes, so the cross-section may be off tenfold or more, mostly by being too small.", "direct_multiphonon_cross_section_at_300_K_cm²": {"HSE06": 1.9e-18, "DD-r²SCAN": 4.4e-18, "HISS": 4e-18, "r²SCAN": 1.5e-17}, "its_range_among_the_hybrids_in_decades": 0.4, "in_HSE06": {"coupling_eV_per_u½Å": 0.055, "coupling_taken_at": "v_Zn–v_Zn(-1)", "Sommerfeld_factor_at_300_K": 0.017, "coefficient_at_300_K_cm³_per_s": 4.5e-11, "cross_section_cm²": {"150 K": 1.1e-19, "450 K": 6.6e-18}, "its_activation_energy_near_300_K_eV": 0.09}}, "hole_capture": {"reaction": "v_Zn–v_Zn(-2) + h⁺ → v_Zn–v_Zn(-1)", "centre": "attractive", "energy_released_eV": {"HSE06": 1.74, "DD-r²SCAN": 2.16, "HISS": 2.19, "r²SCAN": 0.76}, "barrier_rests_on_an_extended_curve_in": "HSE06, DD-r²SCAN, HISS and r²SCAN", "barrier_on_the_curves_eV": {"HSE06": 0.05, "r²SCAN": 0.01}, "Marcus's_barrier_eV": {"HSE06": 0.03, "DD-r²SCAN": 0.09, "HISS": 0.05}, "emitted_light_eV": {"HSE06": 0.63, "DD-r²SCAN": 0.92, "HISS": 0.67}, "its_width_at_0_K_eV": {"HISS": 0.5}, "doubts_on_the_cross_section": "An attractive centre often captures much faster through its hydrogen-like states. A value over 2.5e-14 cm² passes what s-wave scattering allows at 300 K, so it only shows that the capture is very fast.", "direct_multiphonon_cross_section_at_300_K_cm²": {"HSE06": 7.8e-15, "DD-r²SCAN": 1.2e-15, "HISS": 1.7e-15, "r²SCAN": 2.6e-14}, "its_range_among_the_hybrids_in_decades": 0.8, "in_HSE06": {"coupling_eV_per_u½Å": 0.0047, "coupling_taken_at": "v_Zn–v_Zn(-1)", "Sommerfeld_factor_at_300_K": 30.0, "coefficient_at_300_K_cm³_per_s": 7e-08, "cross_section_cm²": {"150 K": 1e-14, "450 K": 6.6e-15}, "its_activation_energy_near_300_K_eV": -0.01}}, "agreement_between_methods": {"the_level_lies": {"in the gap's upper half": "HSE06, DD-r²SCAN, HISS and r²SCAN"}, "the_lower_barrier_on_the_curves_is": {"neither, within 0.05 eV or both too high": "HSE06 and r²SCAN", "the electron's": "DD-r²SCAN and HISS"}, "the_electron's_capture_is": {"not inverted": "HSE06, DD-r²SCAN, HISS and r²SCAN"}, "the_hole's_capture_is": {"inverted": "HSE06, DD-r²SCAN, HISS and r²SCAN"}, "range_of_λ_among_the_hybrids_as_percent_of_its_mean": 19}, "atoms_in_HSE06": {"orbital_that_takes_the_carrier": "By Löwdin's projections at x = 0.5 and one k-point, which can make like atoms differ, it has 46% on O1 (mostly p) and 41% on O2 (mostly p), and 1% on the half of the atoms that is furthest from the defect.", "bonds_and_near_distances_that_change_most_Å_from_-1_to_-2": ["Zn4–O2 2.201 → 2.005", "Zn2–O1 2.218 → 2.022", "O2–Zn3 2.190 → 2.000", "O1–Zn1 2.187 → 2.010", "O6–O3 3.498 → 3.672", "O1–O2 1.303 → 1.469", "O2–O6 3.290 → 3.427", "O1–O6 3.285 → 3.370", "Zn2–O8 1.948 → 2.000"], "shortest_distances_between_a_vacancy's_neighbours_Å": ["O–O 1.30 → 1.47 (3.24 in the perfect crystal)", "O–O 3.27 → 3.31 (3.24 in the perfect crystal)", "O–O 3.28 → 3.37 (3.21 in the perfect crystal)", "O–O 3.29 → 3.37 (3.24 in the perfect crystal)", "O–O 3.29 → 3.43 (3.21 in the perfect crystal)", "O–O 3.50 → 3.51 (3.24 in the perfect crystal)"], "columns": "atom | place at x = 0, in Å from the defect's middle | move to x = 1, in Å | moments at x = 0 and 1, in μB | Bader charges likewise", "nearest_atoms": ["O1 | 0.47 0.16 -0.34 | -0.03 -0.06 0.06 | 0.48 0.00 | -0.36 -0.68", "O2 | -0.16 1.30 -0.34 | -0.09 0.10 0.04 | 0.45 0.00 | -0.40 -0.72", "O3 | -2.63 -0.87 -0.20 | -0.07 -0.04 -0.01 | 0.00 0.00 | -1.29 -1.29", "O4 | 2.47 -3.69 -0.20 | 0.00 0.00 0.00 | 0.00 0.00 | -1.29 -1.29", "O5 | -1.03 -3.72 -0.20 | -0.01 -0.01 0.00 | 0.00 0.00 | -1.29 -1.29", "Zn1 | 2.46 0.23 0.58 | -0.16 -0.01 -0.08 | 0.01 0.00 | 1.31 1.31", "Zn2 | 0.66 -0.84 -2.31 | -0.02 0.08 0.21 | 0.01 0.00 | 1.32 1.32", "O6 | -0.89 0.15 2.65 | -0.02 -0.02 0.16 | 0.00 0.00 | -1.29 -1.30", "Zn3 | 0.96 2.94 0.58 | -0.09 -0.09 -0.08 | 0.01 0.00 | 1.30 1.30", "Zn4 | -0.87 1.88 -2.35 | 0.05 -0.02 0.17 | 0.01 0.00 | 1.30 1.30", "O7 | 0.74 -2.69 2.72 | 0.00 -0.01 0.02 | 0.00 0.00 | -1.30 -1.30", "Zn5 | -2.86 3.05 0.65 | 0.08 -0.06 -0.03 | 0.00 0.00 | 1.26 1.27", "O8 | 2.31 0.10 -2.73 | 0.01 0.01 -0.02 | 0.01 0.00 | -1.31 -1.31"]}, "curves_in_HSE06": {"columns": "x | Q in u½Å | the cell's energy in eV above its own minimum, of v_Zn–v_Zn(-1) | of v_Zn–v_Zn(-2). Brackets mark a point that the curve leaves out, as one charge's electrons are changing their state there or before it, and a dash one that wasn't obtained.", "points": ["-1.26 | -4.71 | 2.633 | –", "-0.96 | -3.58 | 1.426 | (4.441)", "-0.65 | -2.43 | 0.621 | (3.368)", "-0.34 | -1.25 | 0.156 | 2.342", "0.00 | 0.00 | 0.000 | 1.338", "0.25 | 0.93 | 0.079 | 0.756", "0.50 | 1.87 | 0.304 | 0.338", "0.75 | 2.80 | 0.647 | 0.085", "1.00 | 3.73 | (0.896) | 0.000", "1.32 | 4.93 | (1.066) | 0.146", "1.65 | 6.15 | (1.533) | 0.610", "1.97 | 7.36 | – | 1.412", "2.31 | 8.60 | – | 2.614"]}, "host_crystal": {"primitive_cell_Å": ["3.2354 0.0000 0.0000", "-1.6177 2.8020 0.0000", "0.0000 0.0000 5.2115"], "supercell_matrix": [[2, 4, -1], [1, -3, -1], [-4, -3, -1]], "nearest_image_Å": 12.4, "means_over_directions_in_r²SCAN": {"optical_permittivity": 4.36, "static_permittivity": 9.08, "mean_longitudinal_optical_phonon_meV": 70}, "masses_of_one_band_and_valley_in_HSE06": {"electron": {"density_of_states": 0.25, "harmonic_mean": 0.25}, "hole": {"density_of_states": 1.7, "harmonic_mean": 0.7}}}, "notes_on_the_results": {"notes_with_values_in_HSE06_unless_they_name_another_method": ["In r²SCAN the search's lowest v_Zn–v_Zn(-1) had a net spin of 3 μB, but that method's values here are at HSE06's spin.", "v_Zn–v_Zn(-2) is never the lowest charge (a negative U), by at least 0.09 eV: -1 and -3 are equal at 1.65 eV from the valence band's edge.", "In r²SCAN the search's lowest v_Zn–v_Zn(-2) had a net spin of 2 μB, but that method's values here are at HSE06's spin.", "In HSE06 and DD-r²SCAN the carrier changes its orbital on the defect between the minima. The curves keep to one orbital, so barriers beyond that change are less sure."]}, "run_times": ["HSE06 relaxation and search for lower electronic states in our DFT code, 3 runs (138 atoms): 19 to 23 s each on one H100.", "HSE06 in our DFT code: both charges' relaxations, the points of both curves, and the searches for lower electronic states (138 atoms): 165 s on one H100.", "HSE06 relaxation of the perfect supercell, and band edges in the primitive cell, in our DFT code (140 atoms): 13 s on one H200.", "HSE06 electron–phonon couplings with the band edges in our DFT code (138 atoms): 76 s on one H100.", "DD-r²SCAN in our DFT code: both charges' relaxations, the points of both curves, and the searches for lower electronic states (138 atoms): 243 s on one H100.", "DD-r²SCAN relaxation of the perfect supercell, and band edges in the primitive cell, in our DFT code (140 atoms): 17 s on one H200.", "HISS in our DFT code: both charges' relaxations, the points of both curves, and the searches for lower electronic states (138 atoms): 185 s on one H100.", "HISS relaxation of the perfect supercell, and band edges in the primitive cell, in our DFT code (140 atoms): 26 s on one H200.", "r²SCAN in our DFT code: both charges' relaxations, the points of both curves, and the searches for lower electronic states (138 atoms): 864 s on 32 vCPUs (AMD EPYC 9755).", "r²SCAN relaxation of the perfect supercell, and band edges in the primitive cell, in our DFT code (140 atoms): 12 s on 32 vCPUs (AMD EPYC)."]}